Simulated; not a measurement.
{"formula": "La5CuS8", "space_group": "I-4", "property": "band gap under pressure", "method": {"name": "r²SCAN, from cells of slightly less and more volume with the shape and atoms relaxed, at 0 K", "program": "dft", "known_error": "In our tests of r²SCAN on nine mostly stiff crystals without moments, the gap's dE/d ln V was on average 1.0 eV from the measured one and its dE/dP 7 meV per GPa, though a soft crystal's error per GPa can be many times that."}, "notes": ["The remaining notes are on the crystal's structure and ground state.", "r²SCAN puts Cu's and Ag's filled d levels too high, so such a compound's gap is typically 0.6 to 1.1 eV too narrow, and can close."], "caution": "Some of these results are doubtful; see the notes after them.", "values": {"gap_slope_with_pressure_meV_per_GPa": -13.7, "gap_slope_with_log_volume_eV": 0.94, "least_direct_gap_slope_with_log_volume_eV": 0.11, "hydrostatic_bulk_modulus_GPa": 68.4}, "structure": {"cell": {"a": 8.612, "c": 8.863}, "sites": [["La", "2a", 0, 0, 0], ["La", "8g", 0.1329, 0.2497, 0.6167], ["Cu", "2c", 0, 0.5, 0.25], ["S", "8g", 0.062, 0.1955, 0.2934], ["S", "8g", 0.0787, 0.3163, 0.9295]], "relaxed_in": "r²SCAN", "starting_structure": "a calculated one from the Alexandria database"}, "ground_state": {"method": "r²SCAN", "program": "dft", "energy_above_hull_meV_per_atom": 103, "band_gap_eV": 1.14, "magnetic_order": "none"}, "notes_on_the_results": {"notes": ["With 2% less and more volume (steps of 0.02 in ln V), and the shape and atoms relaxed, the pressure changes by +1.44 and −1.29 GPa, which is a bulk modulus of 68.4 GPa. Each 1% of volume changes a by 0.36% and c by 0.28%.", "The r²SCAN gap changes by −18 meV when squeezed and by +19 meV when stretched, so dE/d ln V is 0.94 eV and dE/dP is −13.7 meV per GPa.", "The least direct gap changes by −2 meV when squeezed and by +2 meV when stretched, so its dE/d ln V is 0.11 eV and its dE/dP is −1.5 meV per GPa.", "A small strain leads to a lower energy, so the structure may be unstable, and these results are for it with its symmetry kept.", "A slope of under 1 eV in the volume is within the method's error, so even its sign is unsure."]}, "run_times": {"this_property": ["r²SCAN relaxation in a fixed cell, 5 runs (14 atoms, 108 k-points): from 8 s (1 step) to 20 s (5 steps) on 16 vCPUs (AMD EPYC), summing to 73 s.", "r²SCAN single point with band energies, 3 runs (14 atoms, 3×3×3 k-mesh, bands at 15 k-points): 15 to 16 s each on 4 vCPUs (AMD EPYC), summing to 46 s.", "Together these used 23 vCPU-minutes."]}}